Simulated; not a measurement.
{"formula": "P", "space_group": "P-1", "property": "point defect", "of": {"defect": "Si on P's site", "site": ["P", "2i", 0.0822, 0.4172, 0.0656]}, "method": {"name": "DD-RSH-CAM supercell at one k-point, with the atoms held where r²SCAN+rVV10 left them after a search in PBEsol, and corrected for its size", "program": "VASP 6.6.1, with our DFT code for the band gap and the permittivities, and pydefect 0.10.1 for the correction", "known_error": "Four deep acceptors' levels were 0.4 to 1.2 eV deeper than measured."}, "notes": ["Only the nearest neighbours are listed, so longer bonds may be left out.", "The remaining notes are on the crystal's structure and ground state.", "The gap in r²SCAN+rVV10 is typically 20 to 30% too narrow, by our tests."], "structure": {"cell": {"a": 7.134, "b": 11.684, "c": 12.376, "alpha": 105.01, "beta": 107.13, "gamma": 96.34}, "sites": [["P", "2i", 0.0042, 0.4296, 0.3366], ["P", "2i", 0.0362, 0.9495, 0.4209], ["P", "2i", 0.0379, 0.1029, 0.3457], ["P", "2i", 0.0369, 0.4732, 0.7955], ["P", "2i", 0.0467, 0.9887, 0.8463], ["P", "2i", 0.0822, 0.4172, 0.0656], ["P", "2i", 0.1193, 0.8342, 0.9082], ["P", "2i", 0.181, 0.2699, 0.1344], ["P", "2i", 0.2305, 0.6585, 0.3328], ["P", "2i", 0.2344, 0.8273, 0.6478], ["P", "2i", 0.2422, 0.7243, 0.7733], ["P", "2i", 0.2506, 0.1858, 0.6565], ["P", "2i", 0.2574, 0.7756, 0.2233], ["P", "2i", 0.2898, 0.3689, 0.3291], ["P", "2i", 0.2981, 0.2406, 0.8481], ["P", "2i", 0.3635, 0.0808, 0.9054], ["P", "2i", 0.3842, 0.6705, 0.089], ["P", "2i", 0.4038, 0.499, 0.129], ["P", "2i", 0.4627, 0.5449, 0.3249], ["P", "2i", 0.4889, 0.9737, 0.7723], ["P", "2i", 0.489, 0.0825, 0.65]], "relaxed_in": "r²SCAN+rVV10", "starting_structure": "a calculated one from the Materials Project"}, "values": {"host_band_gap_eV": 2.51, "stable_charges": [1, 0, -1], "transition_levels": [{"charges": "+1/0", "above_valence_band_eV": 0.99, "below_conduction_band_eV": 1.51}, {"charges": "0/-1", "above_valence_band_eV": 1.37, "below_conduction_band_eV": 1.13}]}, "ground_state": {"method": "r²SCAN+rVV10", "program": "our DFT code", "energy_above_hull_meV_per_atom": 0, "magnetic_order": "none"}, "notes_on_the_results": {"notes": ["Charges from +1 to −1 were calculated, in a supercell of 84 atoms whose images lie 12.4 Å apart. There, at one mean-value k-point, away from Γ, VASP relaxed eleven defect structures with PBEsol, and then, with r²SCAN+rVV10, the best at each charge that the defect held. A relaxation stops, often at its first step in the second functional, once it is predicted to gain under 4 meV more in the first or 8 meV in the second, and that gain is counted. One that runs out of steps may have up to 50 meV left. The size correction (after Kumagai and Oba) uses a static permittivity of 6.2 to 10.4 by axis. Of three sites it is on the one that is lowest at a charge of −1, by 0.33 and 0.35 eV in PBEsol. Its other charges were started only there, and on another site its levels may differ. Of the 21 sites that P has, only three were calculated.", "VASP then ran DD-RSH-CAM on three of the defect's structures and on the perfect cell, with the atoms held. Those are the states that were stable in r²SCAN or might become so, and the hybrid hasn't tested any other charge. The valence-band top is the perfect cell's highest level, moved by r²SCAN's step from its k-point to the true top, and the gap of 2.5 eV is DD-RSH-CAM's by our DFT code. DD-RSH-CAM's share of exact exchange falls from 100% at short range to 13% at long range, which is the inverse of the crystal's electronic permittivity, and is half way between at 0.4 Å.", "As the Fermi level rises through the gap, the defect's charge goes from +1 to 0, then −1. (+1/0) lies 0.99 eV above the valence-band top and 1.51 eV below the conduction-band bottom. (0/−1) lies 1.37 eV above the valence-band top and 1.13 eV below the conduction-band bottom.", "Counting from the valence-band top, the study from r²SCAN+rVV10's energies, in HSE06's gap of 2.3 eV, has (+1/0) at 0.82 eV; (0/−1) at 1.26 eV. That puts (+1/0) 1.52 eV and (0/−1) 1.08 eV below HSE06's conduction-band bottom.", "At a charge of −1, it has 4 P at 2.29 to 2.69 Å, where P had 3 P at 2.20 to 2.30 Å, and lies 0.3 Å off the site. At a charge of 0, with one unpaired electron and 45% of the atoms' spin on one Si and one P, it has 4 P at 2.28 to 2.52 Å, where P had 3 P at 2.20 to 2.30 Å, and lies 0.4 Å off the site. At a charge of +1, it has 4 P at 2.26 to 2.38 Å, where P had 3 P at 2.20 to 2.30 Å, and lies 0.6 Å off the site."]}, "run_times": {"this_property": ["Our DFT code, r²SCAN DFPT permittivity and Born charges with their ground state (42 atoms, 24 k-points, further k-points of its own for the field's response): 2.6 min on 16 vCPUs (AMD EPYC).", "Our DFT code, RPA@r²SCAN dielectric matrix at one q-point with its ground state (42 atoms, 2 k-points, 3,890 empty bands, 100 eV screening cutoff): 9.3 min on 16 vCPUs (AMD EPYC).", "Our DFT code, DD-RSH-CAM single point (42 atoms, 6 k-points): 2.0 min on 32 vCPUs (AMD EPYC).", "Our DFT code, DD-RSH-CAM's screened stand-in single point with band energies (42 atoms, 6 k-points, bands at 8 k-points): 6.7 min on 32 vCPUs (AMD EPYC).", "Our DFT code, r²SCAN single point, 2 runs (42 atoms): 10 s (12 k-points) and 19 s (48 k-points) on 16 vCPUs (AMD EPYC).", "Our DFT code, r²SCAN single point with band energies, 4 runs (42 atoms, 12 k-points): from 16 s (bands at 15 k-points) to 51 s (bands at 74 k-points) on 16 vCPUs (AMD EPYC), summing to 2.4 min.", "Our DFT code, HSE06 single point with band energies (42 atoms, 6 k-points, bands at 8 k-points): 7.3 min on 32 vCPUs (AMD EPYC).", "Our DFT code, r²SCAN single point with band energies (42 atoms, 24 k-points, bands at 4 k-points): 14 s on 16 vCPUs (AMD EPYC).", "Our DFT code, r²SCAN DFPT Γ-point phonons, permittivity and Born charges with their ground state (42 atoms, 24 k-points, further k-points of its own for the field's response): 6.0 min on 16 vCPUs (AMD EPYC).", "pydefect, finite-size charge corrections, 12 runs: 2 to 4 s each on 4 vCPUs (AMD EPYC), summing to 36 s.", "Its runs, timed or not, include those on the perfect crystal, and the semilocal search for the defect's structures."]}}